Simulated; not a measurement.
{"formula": "Sr3Fe2O6", "space_group": "I4/mmm", "property": "dielectric response", "method": {"name": "PBEsol+U (U = 3.5 eV on Fe) perturbation theory, at 0 K, in its magnetic order and averaged over that order's domains", "program": "dft", "known_error": "In our tests of PBEsol on magnetic insulators, nearly all with a U, the electronic permittivity was typically 17% above the measured one (17 crystals, whose mean errors ran from 5 to 40%), and the static one typically 15% off, mostly too high, and at worst by about 43% (19, many measured at room temperature)."}, "notes": ["The indices and the reflectance, at normal incidence, hold well below the gap and above the vibrations, and the polarisability is by Clausius and Mossotti's relation. A single permittivity is a mean over directions, and the single index and the reflectance follow from the mean electronic permittivity. The principal indices are listed lowest first, and the birefringence is their spread.", "Tensors have x along a and y in the plane of a and b, and a Born tensor is that of the atom at its site's listed position, with a row for each direction of the field. An element's sites are numbered in the structure's order.", "The listed frequencies are harmonic, at Γ and transverse, with each degenerate set given once. Stability away from Γ wasn't calculated.", "The remaining notes are on the crystal's structure and ground state.", "In our tests on oxides, the gap in r²SCAN with a U missed measured ones by 0.5 eV on average, and was about as often too wide as too narrow.", "r²SCAN+U can choose the wrong magnetic order, or give one to a crystal that really has none."], "caution": "The crystal's structure or ground state is in some doubt; see the notes after the results.", "values": {"static_permittivity": 19.7, "electronic_permittivity": 5.44, "ionic_permittivity": 14.2, "refractive_index": 2.33, "principal_refractive_indices": [2.123, 2.43, 2.43], "birefringence": 0.307, "reflectance_below_the_gap": 0.16, "electronic_polarisability_Å3_per_formula_unit": 21.3, "static_permittivity_tensor": [[23.3, 0, 0], [0, 23.3, 0], [0, 0, 12.5]], "electronic_permittivity_tensor": [[5.91, 0, 0], [0, 5.91, 0], [0, 0, 4.51]], "born_charges_e": [{"site": "Sr1", "mean": 2.6, "tensor": [[2.18, 0, 0], [0, 2.18, 0], [0, 0, 3.42]]}, {"site": "Sr2", "mean": 2.42, "tensor": [[2.36, 0, 0], [0, 2.36, 0], [0, 0, 2.55]]}, {"site": "Fe", "mean": 3.36, "tensor": [[4.09, 0, 0], [0, 4.09, 0], [0, 0, 1.89]]}, {"site": "O1", "mean": -2.14, "tensor": [[-1.75, 0, 0], [0, -1.75, 0], [0, 0, -2.92]]}, {"site": "O2", "mean": -2.47, "tensor": [[-3.75, 0, 0], [0, -2.05, 0], [0, 0, -1.61]]}], "infrared_active_frequencies_cm-1": [108, 156, 176, 203, 218, 292, 368, 531, 609], "permittivity_that_each_adds": [2.48, 3.3, 1.19, 0.66, 0.21, 4.75, 0.58, 0.82, 0.24], "other_optical_frequencies_cm-1": [83, 148, 175, 186, 209, 237, 264, 300, 419, 530, 634], "highest_polar_longitudinal_frequency_cm-1": 674}, "structure": {"cell": {"a": 3.899, "c": 20.02}, "sites": [["Sr", "2a", 0, 0, 0], ["Sr", "4e", 0, 0, 0.1805], ["Fe", "4e", 0, 0, 0.3977], ["O", "4e", 0, 0, 0.3033], ["O", "8g", 0, 0.5, 0.0843]], "relaxed_in": "r²SCAN+U (U = 2.5 eV on Fe)", "starting_structure": "a calculated one from the Materials Project"}, "ground_state": {"method": "r²SCAN+U", "program": "dft", "energy_above_hull_meV_per_atom": 0, "magnetic_order": "antiferromagnetic"}, "notes_on_the_results": {"notes": ["Perturbation theory here doesn't take r²SCAN+U with spin, so the crystal was relaxed again in PBEsol+U, with a U of 3.5 eV on Fe. These results are for that crystal, and the structure that is given is the one from which it began. The new cell is 1.8% smaller, and its gap on the k-mesh is 1.83 eV.", "Of the 14.2 that the ions add to the mean permittivity, 4.75 comes from the vibration at 292 cm⁻¹ (kinetic energy 73% O and 24% Fe), 3.30 from that at 156 cm⁻¹ (51% O, 36% Sr and 13% Fe) and 2.48 from that at 108 cm⁻¹ (94% Sr). The polar vibrations' mean frequency, weighted by what each adds and taken over inverse squares, is 174 cm⁻¹.", "The lowest optical vibration's kinetic energy is 72% Sr and 20% Fe, and the highest one's 85% O and 14% Fe.", "The structure's symmetry forbids piezoelectricity.", "The remaining notes are on the crystal's structure and ground state.", "Learned potentials relaxed some other structures of this formula and put them higher, and DFT didn't calculate them, so one may still be lower."]}, "run_times": {"this_property": ["PBEsol+U single point (22 atoms, 32 k-points, spin-polarised): 22 s on 4 vCPUs (AMD EPYC).", "PBEsol+U single point (22 atoms, 128 k-points, spin-polarised): 19 s on 16 vCPUs (AMD EPYC).", "PBEsol+U relaxation (22 atoms, 32 k-points, spin-polarised, 8 steps): 2.0 min on 16 vCPUs (AMD EPYC).", "PBEsol+U single point with band energies, 2 runs (22 atoms, 128 k-points, spin-polarised): 13 s (bands at 62 k-points) and 25 s (bands at 28 k-points) on 16 vCPUs (AMD EPYC).", "PBEsol+U DFPT Γ-point phonons, permittivity and Born charges with their ground state (22 atoms, 75 k-points, 144-point k-mesh for the field's response in a reduced basis, spin-polarised): 50 min on 16 vCPUs (Intel Xeon).", "Together these used 14 vCPU-hours."]}}